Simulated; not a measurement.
{"formula": "SrAg3Zn2", "space_group": "Cmcm", "property": "optical response and colour of a metal", "method": {"name": "r²SCAN", "program": "dft", "known_error": "In our tests on 21 metals, its reflectance near 633 nm missed the measured one by 4 percentage points in the median, but by 19 to 28 in copper, TiN and AuAl₂, and in an earlier test by 38 in VN."}, "notes": ["The spectrum is that of independent particles, without local fields or spin–orbit coupling. The free electrons' damping isn't calculated, but taken as 0.1 eV. The transitions between bands are smeared by 0.1 eV, and their lifetimes, which would smooth peaks and dips, are left out.", "A reflectance is a flat surface's at normal incidence, and the colour is that of its mirror reflection in daylight. They and ε are means over polarisations. The film is free-standing and has that mean ε, and the sunlight is AM1.5G. The sphere is far smaller than the wavelength, and a value for a range is a mean over photon energy.", "r²SCAN puts the filled d bands of Ag too high, so any transitions from them begin too low, in a true metal by some tenths of an eV.", "The lowest plasmon is taken as the first energy at which ε₁ rises through zero with an ε₂ under 2, or under 5 if that zero is sharp. The strongest peak of energy loss can lie far higher."], "structure": {"cell": {"a": 10.567, "b": 8.979, "c": 5.291}, "sites": [["Sr", "4c", 0, 0.1816, 0.25], ["Ag", "4c", 0, 0.5577, 0.25], ["Ag", "8g", 0.1916, 0.769, 0.25], ["Zn", "8e", 0.2785, 0, 0]], "relaxed_in": "r²SCAN", "starting_structure": "a calculated one from the Alexandria database"}, "values": {"unscreened_plasma_energy_of_free_electrons_eV": 4.83, "least_unscreened_plasma_energy_over_polarisations_eV": 3.45, "polarisation_of_plasmon_and_onset": "along c", "lowest_plasmon_eV": 7.93, "interband_onset_eV": null, "reflectance_percent": {"450 nm": 69, "550 nm": 72, "633 nm": 74, "650 nm": 74}, "permittivity_at_633_nm": {"ε1": -15, "ε2": 15}, "interband_ε2": {"0.5 eV": 74, "0.75 eV": 44, "1 eV": 38, "1.25 eV": 34, "1.5 eV": 27, "2 eV": 14, "3 eV": 5.2, "5 eV": 3.8}, "plasmonic_quality_−ε1/ε2_at_633_nm": 1.0, "colour_CIELAB": {"L*": 88, "a*": -1, "b*": 3, "C*": 3}, "sunlight_absorbed_by_an_opaque_piece_percent": 27, "daylight_through_a_10_nm_film_percent": 31, "width_of_hyperbolic_range_eV": 0.0, "absorption_of_a_small_sphere_in_water_um2_per_um3": {"400 to 700 nm": 23, "700 to 1350 nm": 3.6}, "mean_interband_ε2_from_800_to_2500_nm": 41}, "ground_state": {"method": "r²SCAN", "program": "dft", "energy_above_hull_meV_per_atom": 10, "magnetic_order": "none"}, "notes_on_the_results": {"notes": ["The free electrons' plasma energy is 4.83 eV (3.5 along a, 5.3 along b and 5.5 along c). The plasmon is given for light polarised along c, where the crystal conducts best. With the transitions between bands, the lowest plasmon lies at 7.93 eV, where that polarisation's ε₁ rises through zero and ε₂, with the free electrons' part, is 1.4. By axis, the lowest plasmons are: 7.54 eV (a zero at 0.49 eV is too damped) along a, none under 8 eV along b and 7.93 eV along c.", "For light polarised along c, the ε₂ of the transitions between bands is already over 1 at 0.3 eV, the lowest energy that is looked at, so no onset is given. A clear window, in which it stays under 1 just above the plasmon, is looked for only where the plasmon lies under 5 eV.", "At 633 nm, by axis, ε is −11 + 19i along a, −17 + 11i along b and −18 + 14i along c. Depending on the polarisation, it reflects 66% along a, 79% along b and 77% along c, a contrast of 12 points by the unrounded values.", "Between 0.5 and 5 eV, a small sphere of it in water absorbs with its most prominent peak at 3.70 eV, where its cross-section for each volume is 114 μm² per μm³ and ε is −3.2 + 2.6i for the polarisation that absorbs most. The sphere's plasmon needs ε₁ near −3.5 and a small ε₂.", "From 7.55 eV to 8 eV, the highest that is looked at, ε₁ is negative for one polarisation and positive for another, and that is the widest of several such stretches. But to count as hyperbolic it has to be larger in size than ε₂ in both, and no such range is 0.05 eV wide. Within that stretch it comes nearest at 7.79 eV, where ε is 0.18 + 1.6i along a, −0.16 + 1.5i along b and −0.11 + 1.4i along c."]}, "run_times": {"this_property": ["r²SCAN single point with independent-particle optics (12 atoms, 250 k-points, 175 bands, k·p interpolation between the k-points): 3.0 min on 4 vCPUs (AMD EPYC)."]}}